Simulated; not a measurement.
{"guest": "Zn", "face": "tetragonal MoSi₂(112)", "about": "Zn in place of Si, from the face inwards. That bears on whether it gathers at the face of a growing film of MoSi2, or is buried in it. The face was cut from the crystal with a = 3.22, c = 7.87 Å, with Si outermost. Its outer atoms shift off their symmetric places, in patterns that lie within 0.02 eV a cell of one another.", "method": "Plane-wave PAW DFT in VASP 6.6.1, with its usual datasets at 450 eV. rev-vdW-DF2 made the structures, from the proposals of the learned potential PET-MAD. RPBE, BEEF-vdW and r²SCAN+rVV10 are single points on those, with all lengths scaled to each one's own lattice. The face is an ideal one, in a small cell with no other defect, and energies are electronic unless they say otherwise. The slab is Mo20Si48, 10.3 Å thick with its lowest 20 atoms held, in a cell of 0.83 nm² by 24 Å. Its k-mesh is 3×2 shifted for structures and 4×4 shifted for energies, which are extrapolated from a Gaussian smearing of 0.2 eV, and have a dipole correction. The slab's runs have no spin, and each state was tested for a magnet from one start in rev-vdW-DF2. As the clean slab relaxed, an atom moved by 0.34 Å from the ideal cut. Against rev-vdW-DF2's, lengths are +0.5% in RPBE, +0.0% in BEEF-vdW, -0.5% in r²SCAN+rVV10. The guest is counted from solid Zn, and the atom that it replaces from solid Si, which needn't be in equilibrium with this compound.", "search": "One Si atom was replaced in each of 4 of its planes. At each site, PET-MAD relaxed 32 starts up to 1.5 Å off the site, and DFT the lowest one or two that stayed within 2.4 Å of it and left the other atoms on theirs. Any structure in which whole planes of the film had slid was set aside, even if lower, since these values are for the unfaulted film. The guest may be lower between the atoms, on top of the face, or where a neighbour has filled the site, none of which is sought here, and nor is any barrier.", "known_errors": ["Our check against measurements, mostly quoted ones, had only lone atoms in pure metals, with no halogen and only two on a lattice site. It added the interstitials' zero-point energies. For the deepest H's energy against the enthalpy of solution in the bulk, in 14 cases (H), rev-vdW-DF2 was off by a mean 0.11 eV (24% of their mean size), and by 21% in the changes between them, which met our mark. The first figure is 42% in RPBE, 52% in BEEF-vdW and 23% in r²SCAN+rVV10. For the face's state against the deepest, beside the enthalpy of segregation, in 15 cases (C, S, Si and H), rev-vdW-DF2 was off by a mean 0.29 eV (23% of their mean size), and by 56% in the changes between them, which missed our mark. The first figure is 25% in RPBE, 25% in BEEF-vdW and 30% in r²SCAN+rVV10. Those on a lattice site were off by 0.70 eV (50%) and 0.75 eV (79%), against measurements that we had marked beforehand as weak.", "In random samples, the differences between a case's states and tops moved by a mean 0.01 eV (1% of their mean size) and at most 0.10 eV, in 174 cases, with two more k-points each way in rev-vdW-DF2. Lone atoms' formation energies then moved by a mean 0.01 eV (1% of their mean size) and at most 0.14 eV, in 171 cases. The Bader charges' grid wasn't tested.", "Our DFT code, a second code with its own datasets, differed on the energies between states and tops by a mean 0.02 eV (1% of their mean size) and at most 0.14 eV, in 122 cases, and in r²SCAN+rVV10 by a mean 0.02 eV (1% of their mean size) and at most 0.15 eV, in 122 cases. It didn't repeat the formation energies.", "On lattice sites, a larger slab moved those differences in rev-vdW-DF2 by a mean 0.11 eV (13% of their mean size) and at most 0.53 eV, in 18 cases, and the formation energies by a mean 0.09 eV (5% of their mean size) and at most 0.59 eV, in 20 cases.", "Between the atoms, a larger slab moved those differences in rev-vdW-DF2 by a mean 0.08 eV (4% of their mean size) and at most 0.37 eV, in 9 cases, and the formation energies by a mean 0.05 eV (4% of their mean size) and at most 0.20 eV, in 9 cases.", "With three times the starts, on the same potential, 1 of 119 states and 1 of 15 tops were new or over 0.05 eV lower."], "sites": [{"site_under_the_outermost_atoms_Å": 0.0, "the_guest_lies": "in the site", "formation_energy_eV": {"rev-vdW-DF2": 0.08, "RPBE": 0.05, "BEEF-vdW": 0.02, "r²SCAN+rVV10": 0.15, "range": "0.13 eV, of values near zero", "signs": "too near zero to tell"}, "energy_over_that_at_4.4_Å_eV": {"rev-vdW-DF2": -1.11, "RPBE": -1.2, "BEEF-vdW": -1.26, "r²SCAN+rVV10": -1.03, "range": "0.23 eV, 20% of their mean size", "signs": "agree"}, "in_rev-vdW-DF2": {"move_off_the_site_Å": 0.31, "height_over_the_clean_face's_outermost_atoms_Å": 0.2, "nearest_neighbours_Å": {"Si": [2.63, 2.65, 2.67, 2.98, 3.03], "Mo": [2.64, 2.76]}, "bader_charge_e": 0.17, "largest_move_of_a_film_atom_Å": 0.32, "it_and_its_neighbours_Å": "Zn 0.00 0.00 0.20; Si -0.02 0.10 -2.43; Mo -0.03 -2.24 -1.19; Si 2.23 1.27 -0.45; Si -2.26 1.28 -0.44; Mo -0.03 2.40 -1.17; Si 2.22 -1.01 -1.51; Si -2.27 -1.02 -1.54"}}, {"site_under_the_outermost_atoms_Å": 0.5, "the_guest_lies": "in the site", "formation_energy_eV": {"rev-vdW-DF2": 0.22, "RPBE": 0.21, "BEEF-vdW": 0.19, "r²SCAN+rVV10": 0.25, "range": "0.06 eV, 28% of their mean size", "signs": "agree"}, "energy_over_that_at_4.4_Å_eV": {"rev-vdW-DF2": -0.97, "RPBE": -1.03, "BEEF-vdW": -1.08, "r²SCAN+rVV10": -0.93, "range": "0.15 eV, 15% of their mean size", "signs": "agree"}, "in_rev-vdW-DF2": {"move_off_the_site_Å": 0.32, "height_over_the_clean_face's_outermost_atoms_Å": -0.15, "nearest_neighbours_Å": {"Si": [2.49, 2.54, 2.58, 2.83], "Mo": [2.71, 2.77, 2.91]}, "bader_charge_e": 0.1, "largest_move_of_a_film_atom_Å": 0.24, "it_and_its_neighbours_Å": "Zn 0.00 0.00 -0.15; Si 2.14 -1.28 -0.07; Si -2.20 -1.27 -0.05; Si 0.03 2.15 -1.58; Mo -2.29 1.04 -1.17; Mo 2.37 1.03 -1.16; Si 0.03 -2.39 -1.67; Mo 0.04 -0.08 -3.06"}}, {"site_under_the_outermost_atoms_Å": 2.5, "the_guest_lies": "in the site", "formation_energy_eV": {"rev-vdW-DF2": 1.09, "RPBE": 1.16, "BEEF-vdW": 1.2, "r²SCAN+rVV10": 1.08, "range": "0.12 eV, 11% of their mean size", "signs": "agree"}, "energy_over_that_at_4.4_Å_eV": {"rev-vdW-DF2": -0.09, "RPBE": -0.08, "BEEF-vdW": -0.08, "r²SCAN+rVV10": -0.1, "range": "0.02 eV, of values near zero", "signs": "agree"}, "in_rev-vdW-DF2": {"move_off_the_site_Å": 0.03, "height_over_the_clean_face's_outermost_atoms_Å": -2.48, "nearest_neighbours_Å": {"Si": [2.41, 2.53, 2.57, 2.63, 2.71], "Mo": [2.61, 2.68, 2.69, 2.71, 2.72]}, "bader_charge_e": 0.04, "largest_move_of_a_film_atom_Å": 0.18, "it_and_its_neighbours_Å": "Zn 0.00 0.00 -2.48; Si -0.38 -0.07 -0.10; Si -0.02 -2.23 -3.68; Si -0.01 2.27 -3.68; Mo -0.02 0.05 -5.09; Si 2.21 -1.11 -1.60; Mo 2.31 1.22 -3.08; Mo -0.02 2.33 -1.12; Si -2.31 -1.11 -1.60; Mo -2.35 1.22 -3.08; Mo -0.02 -2.34 -1.09"}}, {"site_under_the_outermost_atoms_Å": 4.4, "the_guest_lies": "in the site", "formation_energy_eV": {"rev-vdW-DF2": 1.18, "RPBE": 1.25, "BEEF-vdW": 1.27, "r²SCAN+rVV10": 1.18, "range": "0.09 eV, 7% of their mean size", "signs": "agree"}, "in_rev-vdW-DF2": {"move_off_the_site_Å": 0.04, "height_over_the_clean_face's_outermost_atoms_Å": -4.33, "nearest_neighbours_Å": {"Si": [2.59, 2.59, 2.59, 2.61, 2.7, 3.1, 3.11], "Mo": [2.67, 2.69, 2.7, 2.71, 2.73]}, "bader_charge_e": 0.07, "largest_move_of_a_film_atom_Å": 0.12, "it_and_its_neighbours_Å": "Zn 0.00 0.00 -4.33; Si 2.24 -1.13 -3.71; Si 0.00 2.23 -5.66; Si -2.25 -1.13 -3.71; Si 0.00 -2.25 -5.66; Mo -0.01 -2.32 -3.02; Mo -0.01 2.35 -3.02; Si -0.03 0.00 -1.63; Mo 2.32 1.17 -5.06; Mo -2.33 1.17 -5.05; Mo 0.00 0.03 -7.06; Si -2.25 1.12 -2.51; Si 2.26 1.13 -2.51"}}], "run_times": ["rev-vdW-DF2 single points on a crystal at several volumes in VASP, 3 runs (2 to 3 atoms): 395 to 471 s each on 16 vCPUs (AMD EPYC).", "RPBE single points on a crystal at several volumes in VASP, 3 runs (2 to 3 atoms): 23 to 72 s each on 16 vCPUs (AMD EPYC).", "BEEF-vdW single points on a crystal at several volumes in VASP, 3 runs (2 to 3 atoms): 263 to 454 s each on 16 vCPUs (AMD EPYC, Intel Xeon).", "r²SCAN+rVV10 single points on a crystal at several volumes in VASP, 3 runs (2 to 3 atoms): 166 to 568 s each on 16 vCPUs (AMD EPYC).", "a search with the learned potential PET-MAD, 5 runs (68 atoms): 54 to 81 s each on 16 vCPUs (AMD EPYC).", "rev-vdW-DF2 relaxation of a slab in VASP, with the learned potential PET-MAD choosing the steps, 7 runs (68 atoms): 372 to 933 s each on 16 vCPUs (AMD EPYC, Intel Xeon).", "rev-vdW-DF2 single point on a slab in VASP, with Bader's charges by critic2, 5 runs (68 atoms): 613 to 759 s each on 16 vCPUs (AMD EPYC).", "RPBE, BEEF-vdW and r²SCAN+rVV10 single points on a slab in VASP, 5 runs (68 atoms): 3,099 to 6,543 s each on 16 vCPUs (AMD EPYC, Intel Xeon).", "rev-vdW-DF2 test for spin in VASP, 5 runs (68 atoms): 991 to 1,342 s each on 16 vCPUs (AMD EPYC)."]}